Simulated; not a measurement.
{"formula": "Rb2CrO3", "space_group": "C2/c", "property": "Bader charges", "method": {"name": "r²SCAN+U (U = 1 eV on Cr), with Bader's analysis of the density", "program": "our DFT code", "known_error": "In our tests on over 100 crystals, our DFT code's and VASP's mean charges of an element differed by 0.01 e in the median, and by about 0.3 e at most, in perchlorates, where our DFT code's match a calculation with all the electrons."}, "notes": ["A Bader charge is not an oxidation state: in a salt it's usually smaller, and in an alloy it also counts how the atoms share the space.", "Our own script averages the atoms' charges, and gives any maximum of the density on a bond between two like atoms of a non-metal or metalloid to those atoms.", "The remaining notes are on the crystal's structure and ground state.", "In our tests on oxides, the gap in r²SCAN with a U missed measured ones by 0.5 eV on average, and was about as often too wide as too narrow.", "r²SCAN+U can choose the wrong magnetic order, or give one to a crystal that really has none."], "caution": "The crystal's structure or ground state is in some doubt; see the notes after the results.", "structure": {"cell": {"a": 10.313, "b": 7.317, "c": 5.432, "beta": 95.58}, "sites": [["Rb", "8f", 0.1617, 0.1451, 0.2248], ["Cr", "4e", 0, 0.5734, 0.25], ["O", "4e", 0, 0.8121, 0.25], ["O", "8f", 0.1156, 0.4648, 0.4748]], "relaxed_in": "r²SCAN+U (U = 1 eV on Cr)", "starting_structure": "a calculated one from the Alexandria database"}, "values": {"mean_charges_e": {"Rb": 0.84, "Cr": 1.96, "O": -1.21}, "mean_basin_volumes_Å3": {"Rb": 23.7, "Cr": 7.8, "O": 15.6}}, "ground_state": {"method": "r²SCAN+U", "program": "our DFT code", "energy_above_hull_meV_per_atom": 12, "magnetic_order": "ferromagnetic", "kind_of_order_is_decided_in_this_method": false}, "notes_on_the_results": {"notes": ["The remaining notes are on the crystal's structure and ground state.", "The magnetic order is undecided, since the lowest states are too close to rank with confidence."]}, "run_times": {"this_property": ["Our DFT code, r²SCAN+U single point with Bader charges (12 atoms, 192 k-points, spin-polarised): 31 s on 16 vCPUs (Intel Xeon)."]}}